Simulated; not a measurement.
{"formula": "BaPt2O4", "space_group": "I4_1/a", "property": "electric field gradients and quadrupole couplings", "method": {"name": "r²SCAN", "program": "dft", "known_error": "In our tests on 74 crystals, 83 quadrupole couplings of various elements lay typically 10% from the measured ones, and within 25% four times in five, though small ones can be far off."}, "notes": ["The gradients are for atoms at rest. Vzz is the tensor's principal value of largest size. A coupling is the size of eQVzz/h, for the isotope's tabulated quadrupole moment Q (Stone, IAEA, INDC(NDS)-0833, 2021).", "Spin–orbit coupling is left out, which can move the gradients at and beside Pt. In our tests it moved some heavy elements' by next to nothing, and Bi's in Bi₂Se₃ by over half."], "caution": "Some of these results are doubtful; see the notes after them.", "structure": {"origin_choice": 2, "cell": {"a": 6.309, "c": 10.385}, "sites": [["Ba", "4a", 0, 0.25, 0.125], ["Pt", "8d", 0, 0, 0.5], ["O", "16f", 0.1549, 0.0111, 0.3355]], "relaxed_in": "r²SCAN", "starting_structure": "a calculated one from the Alexandria database"}, "values": {"sites": {"Ba": {"Vzz_1e21_V_per_m2": 6.23, "asymmetry": 0.0, "isotope": "137Ba", "quadrupole_coupling_size_MHz": 35.6, "highest_NQR_line_MHz": 17.8}, "Pt": {"Vzz_1e21_V_per_m2": null}, "O": {"Vzz_1e21_V_per_m2": 8.33, "asymmetry": 0.27, "Vzz_axis": "at 28° to its shortest bond (to Pt)", "isotope": "17O", "quadrupole_coupling_size_MHz": 5.16, "highest_NQR_line_MHz": 1.52}}}, "ground_state": {"method": "r²SCAN", "program": "dft", "energy_above_hull_meV_per_atom": 37, "magnetic_order": "none"}, "notes_on_the_results": {"notes": ["In 10²¹ V/m², Vzz comes out as −19.3 (asymmetry 0.63) at Pt. That isn't given as a value, since it's what is left of large parts that cancel, on which our codes have disagreed.", "By Löwdin's projections, O's p orbital along the axis of Vzz holds 1.52 electrons, and the two across it 1.69 each on average. These counts move charge from anions to cations, so they compare only between sites with like neighbours, and to about 0.03 electron. In our tests an imbalance of under 0.2 electron followed the gradient poorly.", "At Ba, a coarser mesh of k-points may change the gradient by up to a quarter, or by 0.04 × 10²¹ V/m² where it is small.", "The remaining notes are on the crystal's structure and ground state.", "The crystal lies 37 meV per atom above another structure of this formula, one from our own calculations in space group P-1."]}, "run_times": {"this_property": ["r²SCAN single point with electric field gradients, 2 runs (14 atoms): 7 s (432 k-points) and 11 s (10×10×10 k-mesh) on 16 vCPUs (AMD EPYC).", "r²SCAN single point (14 atoms, 432 k-points): 9 s on 16 vCPUs (AMD EPYC).", "Together these used 7.2 vCPU-minutes."]}}